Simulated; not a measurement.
{"formula": "Sm2O2Se", "space_group": "P-3m1", "property": "electric field gradients and quadrupole couplings", "method": {"name": "r²SCAN", "program": "our DFT code", "known_error": "In our tests on 74 crystals, 83 quadrupole couplings of various elements lay typically 10% from the measured ones, and within 25% four times in five, though small ones can be far off."}, "notes": ["The gradients are for atoms at rest. Vzz is the tensor's principal value of largest size. A coupling is the size of eQVzz/h, for the isotope's tabulated quadrupole moment Q (Stone, IAEA, INDC(NDS)-0833, 2021).", "Any hyperfine field from the 4f moments of Sm is left out.", "The remaining notes are on the crystal's structure and ground state.", "Sm is calculated as trivalent, with its 4f electrons held in the core, so their moment and levels are left out. Its PAW file is pslibrary's, regenerated with an added f projector that was set by agreement with VASP.", "The gap in r²SCAN is usually too narrow, but the 4f levels that are left out, above all Pr's and Tb's, can really lie inside a wide gap, and make the real one narrower still."], "caution": "The crystal's structure or ground state is in some doubt; see the notes after the results.", "structure": {"cell": {"a": 3.935, "c": 6.943}, "sites": [["Sm", "2d", "1/3", "2/3", 0.2895], ["O", "2d", "1/3", "2/3", 0.6254], ["Se", "1a", 0, 0, 0]], "relaxed_in": "r²SCAN", "starting_structure": "a measured one from the Crystallography Open Database"}, "values": {"sites": {"Sm": {"Vzz_1e21_V_per_m2": null}, "O": {"Vzz_1e21_V_per_m2": -1.7, "asymmetry": 0.0, "Vzz_axis": "along c (towards a neighbouring Sm)", "isotope": "17O", "quadrupole_coupling_size_MHz": 1.05, "highest_NQR_line_MHz": 0.315}, "Se": {"Vzz_1e21_V_per_m2": 5.23, "asymmetry": 0.0}}}, "ground_state": {"method": "r²SCAN", "program": "our DFT code", "energy_above_hull_meV_per_atom": 0, "magnetic_order_without_4f_moments": "none"}, "notes_on_the_results": {"notes": ["In 10²¹ V/m², Vzz comes out as −0.54 (asymmetry 0.00) at Sm. That isn't given as a value, since the 4f electrons are frozen as a round shell, which leaves out their own gradient.", "By Löwdin's projections, O's p orbital along the axis of Vzz holds 1.68 electrons, and the two across it 1.65 each on average. These counts move charge from anions to cations, so they compare only between sites with like neighbours, and to about 0.03 electron. In our tests an imbalance of under 0.2 electron followed the gradient poorly.", "The remaining notes are on the crystal's structure and ground state.", "Learned potentials relaxed some other structures of this formula and put them higher, and DFT didn't calculate them, so one may still be lower."]}, "run_times": {"this_property": ["Our DFT code, r²SCAN single point with electric field gradients (5 atoms, 450 k-points): 6 s on 4 vCPUs (AMD EPYC).", "Our DFT code, r²SCAN single point (5 atoms, 450 k-points): 6 s on 4 vCPUs (AMD EPYC).", "Together these used 48 vCPU-seconds."]}}